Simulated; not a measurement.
{"step": "Ru(acac)3* → Ru(acac)2* + acac*", "covered_by": "CO*, 9 in the cell, or 5.7 a nm²", "abbreviations": {"acac": "acetylacetonate, C5H7O2"}, "face": "Ru(0001)", "about": "Part of a network of reactions for the thermal atomic layer deposition of Ru on itself. The slab was cut from the crystal at rev-vdW-DF2's lattice (a = 2.711, c = 4.276 Å), and is 6.4 Å thick, with its lowest 50% of atoms held. In rev-vdW-DF2's tests of this slab with Cl, CO and an adatom, a finer k-mesh than the energies' moved an energy of adsorption by up to 0.01 eV (0.5%), a wider cell (where the site was the same) by 0.01 eV (0.6%), and more held layers by 0.07 eV (3.3%), where the percentages are of those energies' mean size.", "method": "Plane-wave PAW DFT in our DFT code. rev-vdW-DF2 made the structures and vibrations, from starts that learned potentials proposed, and r²SCAN+rVV10, optB88-vdW and RPBE are single points on those structures. optB88-vdW is close kin to rev-vdW-DF2, so their agreement shows little. RPBE has no dispersion, so it binds large fragments too weakly, to the slab and to each other. A star marks what is adsorbed. Energies are electronic, with no zero-point energy unless they say so. PET-MAD ran with D3 dispersion. The slab is Ru100, with its lowest 50 atoms held, in a cell of 1.59 nm² by 27.5 Å, with a dipole correction. Its k-mesh is 2×2 shifted for structures and 3×3 shifted for energies, which are extrapolated from a Gaussian smearing of 0.2 eV. Each energy had a search for lower electronic states. rev-vdW-DF2's also tested for a magnet, and the other methods have spin only where it found one. In a bond or a structure the slab's atoms are marked (s) and the layer's (l), and z is from the slab's highest atom under the layer alone. Atoms count as bonded within 1.22 times the sum of their covalent radii plus 0.1 Å, and hollows of different stacking aren't told apart. Wavenumbers are with the slab held still, so by the reduced mass the stretch of a bond to one of its atoms is too low, by up to about half where that atom is much the lighter. The layer is held still too, so the stretch of a heavy atom's bond to one of its light atoms can be several times too low. The layer's copies are spectators, and whatever the equation names is added to them. Every structure has that same count, which stay whole on the slab but are arranged anew, and its energy is taken against the layer alone, as its own search arranged it, which needn't be the lowest way. What is added can squeeze the spectators into the rest of a small cell, which can cost more than on a wide face at this coverage. Only a metal atom that is added, bare or in a complex, may bond to spectators, and not if one of its ligands is their like. Any other bond to one counts as another species, and so as another step. Whether such a layer would form, or last at a process's temperature, isn't tested here. Each reactant and product is at its lowest found, in a cell of its own with the whole layer. But Ru(acac)3* was sought by landing the free molecule, so a lower form may lie behind a barrier. A path may pass through such a form, and the values still count from the given one.", "the_layer_alone_in_rev-vdW-DF2": {"copies_by_their_bonds": {"C to 1 Ru": 8, "C to 3 Ru": 1}}, "search": "The learned potential PET-MAD began 32 scans, tried tops in 96 further arrangements of the spectators, and refined the lowest. DFT tried 4 of its lowest paths, and a lower one may exist. Moves between sites, of the spectators too, are taken to be faster than the step.", "known_errors": ["Against 15 barriers of small molecules on Ru, Rh, Ir and NiAl, derived from measurements (three are those of functionals that match molecular beams, one of them RPBE), the mean absolute error was 0.41 eV (46% of the mean size) in rev-vdW-DF2, 0.50 (55%) in r²SCAN+rVV10, 0.35 (39%) in optB88-vdW and 0.16 (18%) in RPBE. On average rev-vdW-DF2 put the 7 from the gas 0.56 eV (77%) too low, the 5 splittings on the surface 0.29 eV (31%) too low and the 3 recombinations 0.28 eV (22%) too high. In rev-vdW-DF2, 29 differences between them of over 0.2 eV (0.87 on average) were 58% off, and 86% had the right sign. So rev-vdW-DF2 missed our pass mark (0.2 eV and 25%, with differences under 50% off and 85% right in sign). RPBE met it. Trends between faces are barely tested. No measured case had a halogen, a precursor or a large ligand, or was on Mo or a silicide.", "In all 26 whole reactions that were checked against tabulated enthalpies (of metal halides, carbonyls and RuO₄), all four methods put the way from the gaseous precursor to the film too far uphill, by a mean 1.6 to 1.9 eV a molecule (47% to 57% of the mean size). Their spread doesn't show this error, and how it's shared among the steps is unknown.", "That check is of clean faces. Among spectators only two values were checked, water's binding among O on Ru and CO's barrier to burning among O on Rh (with 0.44 of a layer, against the measured 0.5), and the mean absolute error was 0.18 eV (20% of the mean size) in rev-vdW-DF2, 0.33 (37%) in r²SCAN+rVV10, 0.18 (21%) in optB88-vdW and 0.27 (30%) in RPBE. These are too few for a pass.", "A lower arrangement may exist. A fragment that is no step's reactant has seldom had such a start.", "Of 161 random states and tops on covered faces, a search twice as long from another seed found one lower by over 0.1 eV for 29 (18%), by 1.12 eV at most, and only a higher one for 25. It found one for 1 of the 2 that had none.", "In 14 random cases with no spin in the narrower cells, VASP's r²SCAN+rVV10 gave the saddles' heights over their two ends within 0.008 eV of this program's on average (1.0% of their mean size), and 0.04 eV at worst."], "outcome": "On the lowest proposed path DFT couldn't converge this step's saddle, so the barrier is only an estimate, which may be too high or too low. The top is no stationary point: DFT relaxed it with its reacting coordinates held where PET-MAD's path was highest, and with springs on any other bond within the adsorbate that was about to part. Its distances from the slab were held too, as a first relaxation slid away from that point or was otherwise unsound. ", "top_above_the_reactants_eV": {"clean": {"rev-vdW-DF2": 0.41, "r²SCAN+rVV10": 0.45, "optB88-vdW": 0.37, "RPBE": 0.32}}, "top_above_the_free_molecule_eV": {"clean": {"rev-vdW-DF2": -2.89, "r²SCAN+rVV10": -3.43, "optB88-vdW": -2.86, "RPBE": 1.33}}, "in_rev-vdW-DF2": {"apart": {"Ru(acac)3*": "H to 1 Ru; O to 1 Ru (×3); C to 1 Ru (×3)"}, "at_the_top": {"bonds_to_the_slab_Å": {"Ru1–Ru(s)": [2.75, 3.0], "C6–Ru(s)": [2.18], "O7–Ru(s)": [2.01], "C8–Ru(s)": [2.18], "C34–Ru(s)": [2.22], "O35–Ru(s)": [2.06, 2.29], "C36–Ru(s)": [2.25], "C38–Ru(s)": [2.21], "O43–Ru(s)": [2.14]}, "own_bonds_Å": {"C2–C6": 1.51, "Ru1–O7": 2.04, "C6–O7": 1.43, "C6–C8": 1.5, "C8–C10": 1.45, "C10–C11": 1.5, "Ru1–O15": 2.01, "C10–O15": 1.27, "C16–C20": 1.5, "Ru1–O21": 2.03, "C20–O21": 1.28, "C20–C22": 1.4, "C22–C24": 1.39, "C24–C25": 1.5, "Ru1–O29": 2.03, "C24–O29": 1.29, "C30–C34": 1.5, "C34–O35": 1.37, "C34–C36": 1.46, "C36–C38": 1.44, "C38–C39": 1.5, "Ru1–O43": 2.09, "C38–O43": 1.39}, "bader_charge_e": -0.72, "bader_charges_e": {"Ru1": 1.3, "C2": 0.02, "C6": 0.3, "O7": -0.93, "C8": -0.16, "C10": 0.76, "C11": 0.01, "O15": -1.08, "C16": 0.01, "C20": 0.75, "O21": -1.06, "C22": -0.04, "C24": 0.71, "C25": 0.02, "O29": -1.03, "C30": 0.03, "C34": 0.46, "O35": -0.98, "C36": -0.12, "C38": 0.43, "C39": 0.03, "O43": -1.02}, "work_function_eV": {"the_layer_alone": 6.2, "with_it": 4.72}, "wavenumbers_cm-1": "13 42 61 67 80 81 90 100 104 112 131 138 147 152 154 183 198 204 215 220 224 239 245 254 256 264 268 270 287 294 297 314 320 325 348 388 396 422 426 436 447 471 476 515 534 558 571 580 588 608 634 640 662 670 754 771 778 828 832 920 926 933 936 940 948 973 980 990 1001 1002 1005 1010 1013 1017 1019 1060 1083 1137 1161 1176 1182 1206 1266 1271 1331 1344 1345 1349 1350 1352 1353 1381 1399 1405 1407 1411 1417 1418 1421 1425 1426 1426 1433 1437 1443 1470 1514 1537 2911 2922 2938 2951 2955 2961 2970 2971 3002 3010 3017 3038 3044 3046 3054 3057 3069 3077 3082 3102 3119", "to_the_nearest_spectators_Å": ["H5–O(l) 2.14", "H4–O(l) 2.24", "H41–O(l) 2.29"]}}, "notes": ["On the clean face, the reactants are still whole on both sides of the saddle, so it only changes how they're bound.", "In RPBE the reactant lies above the free molecule at this structure, so barriers and rates from that state mean little there."], "doubts": ["The barrier to getting through the layer from the gas has no estimate here, and may be what limits this step."], "run_times": ["a search for a fragment's layers with the learned potential PET-MAD (162 atoms): 6,387 s on 16 vCPUs (Intel Xeon).", "anneals by molecular dynamics, and relaxations with a learned potential, and not DFT (118 atoms): 121 s on one shared H100.", "relaxations with a learned potential, and not DFT (118 atoms): 3 s on one shared H100.", "rev-vdW-DF2 relaxation of a slab in our DFT code, 4 runs (118 atoms): 277 to 931 s each on 16 vCPUs (AMD EPYC, Intel Xeon).", "rev-vdW-DF2 single point on a slab in our DFT code, with a search for lower electronic states, 3 runs (118 atoms): 133 to 1,641 s each on 16 vCPUs (AMD EPYC, Intel Xeon).", "a search for a fragment's poses with the learned potential PET-MAD (143 atoms): 813 s on 16 vCPUs (AMD EPYC).", "a search for a step's saddles with the learned potential PET-MAD, 2 runs (143 to 161 atoms): 2,295 to 6,206 s each on 16 vCPUs (AMD EPYC, Intel Xeon).", "a search for a fragment's poses among spectators with the learned potential PET-MAD (161 atoms): 935 s on 16 vCPUs (Intel Xeon).", "rev-vdW-DF2 search for a saddle and its ends in our DFT code, with the learned potential PET-MAD choosing the steps, 2 runs (161 atoms): 10,174 to 10,474 s each on 16 vCPUs (AMD EPYC).", "r²SCAN+rVV10 single point on a slab in our DFT code, with a search for lower electronic states, 2 runs (118 to 161 atoms): 658 to 901 s each on 16 vCPUs (Intel Xeon).", "optB88-vdW single point on a slab in our DFT code, with a search for lower electronic states, 2 runs (118 to 161 atoms): 133 to 309 s each on 16 vCPUs (AMD EPYC, Intel Xeon).", "RPBE single point on a slab in our DFT code, with a search for lower electronic states, 2 runs (118 to 161 atoms): 110 to 111 s each on 16 vCPUs (AMD EPYC).", "rev-vdW-DF2 relaxation of a held top in our DFT code, with the learned potential PET-MAD choosing the steps (161 atoms): 1,421 s on 16 vCPUs (Intel Xeon).", "a run of our DFT code that needed more memory (161 atoms): 607 s on 16 vCPUs (Intel Xeon).", "rev-vdW-DF2 single point on a slab in our DFT code, with a search for lower electronic states (161 atoms): 1,157 s on 32 vCPUs (Intel Xeon).", "rev-vdW-DF2 force constants of an adsorbate by finite differences in our DFT code, 8 runs (161 atoms): 1,131 to 3,785 s each on 16 vCPUs (AMD EPYC, Intel Xeon)."]}